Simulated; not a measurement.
{"formula": "NaCoPaO4", "space_group": "Imma", "property": "refractive index and optical absorption", "method": {"name": "r²SCAN+U by independent particles, moved to HSE06's gap, without excitons, local fields, phonons or spin–orbit coupling", "program": "dft", "known_error": "We have no test on magnets, and in our tests on 54 other crystals with direct gaps over 1.2 eV, it missed the refractive index measured below the gap by 3% on average."}, "notes": ["In a magnet one shift for all transitions is crude, and those within an ion's own shell, which colour many such crystals, are missing. If p, d or f levels of Pa form a band edge, spin–orbit coupling mixes them, which can brighten a weak or forbidden transition, though not one that parity forbids, and can shrink the spread between polarisations. r²SCAN+U misplaces the f levels of Pa, so the transitions from or to them are unreliable.", "Spin–orbit coupling, which is left out, narrows the band gap by an estimated 0.16 eV, and may move the onsets by as much.", "The onsets share the error of HSE06's gap. In our tests on 44 magnetic insulators of 3d metals, HSE06 missed the measured gap, mostly an edge of absorption, by 0.7 eV on average, and was usually too wide.", "The remaining notes are on the crystal's structure and ground state.", "Few compounds of Pa have been made, so a missing competing phase is likelier than usual.", "In our tests on oxides, the gap in r²SCAN with a U missed measured ones by 0.5 eV on average, and was about as often too wide as too narrow.", "With spin–orbit coupling a gap in r²SCAN+U is usually too narrow, so it needn't be nearer the real one than the gap without.", "r²SCAN+U can choose the wrong magnetic order, or give one to a crystal that really has none."], "structure": {"cell": {"a": 6.317, "b": 7.135, "c": 8.78}, "sites": [["Na", "4e", 0, 0.25, 0.6424], ["Co", "4c", 0.25, 0.25, 0.25], ["Pa", "4a", 0, 0, 0], ["O", "8h", 0, 0.0465, 0.2373], ["O", "8i", 0.2108, 0.25, 0.999]], "relaxed_in": "r²SCAN+U (U = 2.3 eV on Co)", "starting_structure": "a calculated one from the Alexandria database"}, "values": {"refractive_index_at_long_wavelengths": 1.91, "electronic_permittivity": 3.63, "refractive_index_at_589_nm": 1.94, "refractive_index_at_589_nm_by_polarisation": {"along a": 1.84, "along b": 2.0, "along c": 1.98}, "birefringence_at_long_wavelengths": 0.152, "birefringence_at_589_nm": 0.164, "abbe_number": 34, "onset_of_direct_absorption_at_1_per_μm_eV": 4.56, "onset_above_band_gap_eV": 0.14, "onset_of_direct_absorption_at_10_per_μm_eV": 4.98, "direct_absorption_at_589_nm_per_μm": 0, "efficiency_of_an_ideal_solar_cell_0.5_μm_thick_by_direct_absorption_percent": 0.0}, "ground_state": {"method": "r²SCAN+U", "program": "dft", "energy_above_hull_meV_per_atom": 95, "magnetic_order": "antiferromagnetic"}, "notes_on_the_results": {"notes": ["Every transition is moved up by 1.32 eV, which makes the least direct gap 4.42 eV, as in HSE06. That is also its band gap.", "The transition across r²SCAN+U's least direct gap is forbidden or nearly so: its Kane energy 2|p|²/m is under 0.01 eV. The first transition at that point whose mean Kane energy is 1 eV or more lies 2.48 eV higher.", "Some polarisation reaches 1 per μm at 4.53 eV, and at 4.67 eV all of them do, a spread of 0.14 eV. By axis, it is first reached at 4.67 eV along a, 4.56 eV along b and 4.53 eV along c.", "Up to 11 eV, the mean ε₂, smoothed by 0.1 eV, has a peak of 4.8 at 8.7 eV."]}, "run_times": {"this_property": ["HSE06 single point with band energies (28 atoms, 3×3×3 k-mesh, bands at 7 k-points, spin-polarised): 9.9 min on 16 vCPUs (Intel Xeon).", "r²SCAN+U single point with independent-particle optics, 2 runs (28 atoms, 96 k-points, spin-polarised): 62 s (1 k-point for the optics, 113 empty bands) and 30 min (153 empty bands, k·p interpolation between the k-points) on 16 vCPUs.", "Together these used 11 vCPU-hours."]}}